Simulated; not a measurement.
{"formula": "HfAs2O7", "space_group": "P2_1/c", "property": "point defect", "of": {"defect": "N on O's site", "site": ["O", "4e", 0.4621, 0.0665, 0.3649]}, "method": {"name": "r²SCAN supercell at one k-point, searched from several starting structures in PBEsol, relaxed in VASP, given its energies by single points in our DFT code, corrected for its size, and set against HSE06's band edges", "program": "VASP 6.6.1 for the supercells' structures, with our DFT code for their energies, our DFT code for the band edges and the permittivity, and pydefect 0.10.1 for the correction", "known_error": "Twenty-four acceptors' levels were 0.26 eV from measured ones on average, and mostly too deep; formation energies were 0.5 eV off for Schottky and Frenkel pairs, nearly all in halides, and a like calculation of neutral oxygen vacancies was 0.8 eV off. All those tests but the oxygen vacancies' had VASP's energies for the supercells, and not our DFT code's. The cells weren't relaxed again in our DFT code, which would usually change the energies only slightly. A capture's relaxation and emission peak are more sensitive to that."}, "notes": ["The remaining notes are on the crystal's structure and ground state.", "The gap in r²SCAN is typically 20 to 30% too narrow, by our tests."], "caution": "Some of these results are doubtful; see the notes after them.", "structure": {"cell": {"a": 5.423, "b": 13.27, "c": 10.186, "beta": 121.48}, "sites": [["Hf", "4e", 0.1314, 0.1531, 0.345], ["As", "4e", 0.2828, 0.6865, 0.5653], ["As", "4e", 0.3901, 0.0204, 0.69], ["O", "4e", 0.0191, 0.6768, 0.3828], ["O", "4e", 0.1395, 0.5282, 0.2186], ["O", "4e", 0.1822, 0.7457, 0.1666], ["O", "4e", 0.2676, 0.1197, 0.5729], ["O", "4e", 0.3294, 0.5623, 0.6314], ["O", "4e", 0.4036, 0.2233, 0.9112], ["O", "4e", 0.4621, 0.0665, 0.3649]], "relaxed_in": "r²SCAN", "starting_structure": "a guess, made by putting other elements into another crystal's structure, and relaxing or resizing it with learned potentials"}, "values": {"host_band_gap_eV": 6.24, "stable_charges": null, "transition_levels": [{"charges": "+3/+2", "above_valence_band_eV": null, "below_conduction_band_eV": null}, {"charges": "+2/0", "above_valence_band_eV": null, "below_conduction_band_eV": null}, {"charges": "0/-1", "above_valence_band_eV": 3.06, "below_conduction_band_eV": 3.18}], "formation_energy_with_fermi_level_at_valence_band_top_eV": {"+3": null, "+2": 0.49, "+1": null, "0": 4.49, "-1": 7.55}, "formation_energy_with_fermi_level_in_mid_gap_eV": 4.43, "growth_for_these_energies": {"favours_the_defect": "most", "chemical_potentials_from_elements_at_0_K_eV": {"N": -1.03, "O": -1.41}, "in_equilibrium_with": ["N₂ gas at 1000 K and 1 bar", "solid Hf₂O(AsO₄)₂ (structure by analogy)", "solid As₂O₃ from the Materials Project"]}, "unpaired_electrons": {"+3": null, "+2": 1, "0": 1, "-1": 0}, "capture_of_a_carrier": {"charge_before": 0, "captures": "electron", "zero_phonon_line_eV": 3.18, "relaxation_energy_eV": null, "mean_phonon_energy_meV": null, "huang_rhys_factor": null, "classical_barrier_to_nonradiative_capture_eV": null, "emission_peak_if_radiative_eV": null, "emission_width_at_300_K_eV": null}}, "ground_state": {"method": "r²SCAN", "program": "our DFT code", "energy_above_hull_meV_per_atom": 0, "magnetic_order": "none"}, "notes_on_the_results": {"notes": ["Charges from +3 to −1 were calculated, in a supercell of 80 atoms whose images lie 10.2 Å apart. There, at one mean-value k-point, away from Γ, VASP relaxed 17 defect structures with PBEsol, and then, with r²SCAN, the best at each charge that the defect held. A relaxation stops, often at its first step in the second functional, once it is predicted to gain under 4 meV more in the first or 8 meV in the second, and that gain is counted. One that runs out of steps may have up to 50 meV left. The size correction (after Kumagai and Oba) uses a static permittivity of 8.0 to 8.5 by axis. Of three sites it is on the one that is lowest at a charge of −1, by 0.03 and 0.03 eV in PBEsol. Its other charges were started only there, and on another site its levels may differ. Of the seven sites that O has, only three were calculated.", "Aligned by the mean electrostatic potential, HSE06's valence-band top lies 0.82 eV below r²SCAN's, and its conduction-band bottom 0.47 eV above r²SCAN's, whose gap is 4.95 eV with the supercell's settings. These values leave out spin–orbit coupling, which hardly changes the ground state's gap. Unless it is said below, a deep level stays put while those edges move, so its depth changes by that edge's shift.", "The formation energies and levels are from single points in our DFT code with r²SCAN, at the same k-point, on the structures that VASP relaxed: the perfect cell's and the defect's at charges of +3, +2, +1, 0 and −1. The elements' energies are our DFT code's too, as the chemical potentials are. The structures, the spins, the orbitals that decide which states count and the relaxation that follows a capture are VASP's. So are r²SCAN's own gap and band edges above, and the energy by which the perfect crystal traps a carrier, which therefore compares only roughly with the energies here.", "A charge between +2 and 0 may be stable too.", "At a charge of −1, it has 1 As at 1.66 Å and 1 Hf at 1.96 Å, where O had 1 As at 1.66 Å and 1 Hf at 2.05 Å. At a charge of 0, with one unpaired electron and 80% of the atoms' spin on one N, it has 1 As at 1.74 Å and 1 Hf at 2.15 Å, where O had 1 As at 1.66 Å and 1 Hf at 2.05 Å, and lies 0.3 Å off the site. At a charge of +2, with one unpaired electron and 65% of the atoms' spin on one N, it has 1 O at 1.36 Å, where O had 1 As at 1.66 Å and 1 Hf at 2.05 Å (of which 1 Hf is now 2.43 Å away and 1 As is now 1.93 Å away), and lies 0.8 Å off the site, and one O atom has moved 1.0 Å towards the defect's site. At a charge of +3, it has 1 O at 1.21 Å, where O had 1 As at 1.66 Å and 1 Hf at 2.05 Å (of which 1 Hf is now 2.46 Å away and 1 As is now 2.09 Å away), and lies 0.9 Å off the site, and one As atom has moved 1.2 Å away from the defect's site.", "At a charge of 0 the defect can capture an electron from the conduction-band bottom, which frees 3.18 eV. The energy that the atoms then give to phonons is too sensitive to the small forces that were left on the initial structure, so it isn't given, and nor is what follows from it. Any error in HSE06's gap passes into these energies. The electron is taken from its band's edge, though by this method it first traps itself in this crystal, by 1.25 eV, which would lower the zero-phonon line by as much.", "Where this defect's charge is +3, an atom has left its site, or a carrier lies some way off, so the defect has no clear centre. The size correction's point charge is then put at whichever of several places, among the defect's parts, makes the correction largest. One point charge describes so extended a defect only roughly, so that energy and its levels are less sure.", "N₂ and O₂ are taken as no richer than at 1000 K and 1 bar, and all else is at 0 K. With the Fermi level near enough to the valence-band top its energy may be below zero, and if so it would form until it had pushed the Fermi level back.", "The size correction reaches 1.6 eV, so the energy at a charge of +3 is less sure. No charge more positive than +3 was calculated, though it may reach one, so a level may be missing, and the formation energy too high. Only the nearest neighbours are listed, so longer bonds may be left out. HSE06 often makes so wide a gap too narrow, by a few tenths of an eV or, in the widest, by over 2 eV, so levels may lie further from one edge or both than is given, and one just inside the true gap may be missed. The edges' error also passes into the formation energies of charged states, and of those with a shallow or localised carrier.", "At one or more charges, the potentials at the distant atoms, on which the correction for the supercell's size is aligned, disagree among themselves. So that correction is unusually uncertain there, and the values that it's likeliest to spoil aren't given.", "With two or more holes, this defect may have a lower structure than the search found, since the atoms around it can then bond or move in more ways than were tried. So the values that this is likeliest to change aren't given, and the others are for the structures that were found."]}, "run_times": {"this_property": ["Our DFT code, r²SCAN single point (40 atoms, 24 k-points): 13 s on 16 vCPUs (AMD EPYC).", "Our DFT code, HSE06 single point (40 atoms, 12 k-points): 2.5 min on 32 vCPUs (AMD EPYC).", "Our DFT code, r²SCAN single point with band energies (40 atoms, 40 k-points, bands at 4 k-points): 18 s on 16 vCPUs (AMD EPYC).", "Our DFT code, r²SCAN DFPT Γ-point phonons, permittivity and Born charges with their ground state (40 atoms, 24 k-points, further k-points of its own for the field's response): 3.9 min on 16 vCPUs (AMD EPYC).", "pydefect, finite-size charge corrections, 20 runs: 2 to 4 s each on 4 vCPUs, summing to 50 s.", "Our DFT code, r²SCAN single point, 6 runs (80 atoms, 1 k-point): from 57 s (charged cell) to 2.1 min (spin-polarised, charged cell) on 4 vCPUs (Intel Xeon), summing to 8.2 min.", "Its runs, timed or not, include those on the perfect crystal, and any on an element, but not those behind its hull of competing phases."]}}